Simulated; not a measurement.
{"formula": "HoMnO3", "space_group": "P6_3cm", "property": "the elastic constants, and the bulk, shear and Young's moduli, in HSE06", "method": {"name": "small strains in HSE06, starting from the crystal as relaxed in HSE06", "program": "dft", "run_in": "HSE06", "as_run": ["The DFT code strained the relaxed crystal in HSE06. Its stresses aren't corrected for its coarse k-mesh, since we make no such correction for a magnetic insulator."], "in_general": "The crystal is relaxed in HSE06, with D3 dispersion if its ground state is in HSE06+D3 or has layers, chains or molecules, and strained slightly along each independent direction, in its magnetic order. Each cell's atoms are relaxed on a coarse k-mesh, and r²SCAN's change of stress on a fine one corrects for that, except in magnetic, correlated or nearly gapless insulators. The moduli are Hill's means at 0 K. The DFT code relaxes the crystal and each strained cell's atoms, and gives the stresses. Our own scripts combine them and fit the constants.", "caveats": ["Our PAW files hold the 4f electrons of Ho in the core, as those of a trivalent ion, so its 4f moments and levels are left out unless a method treats that shell by name."]}, "notes": ["The DFT code strained the relaxed crystal in HSE06. Its stresses aren't corrected for its coarse k-mesh, since we make no such correction for a magnetic insulator."], "values": {"bulk_modulus_in_HSE06_in_GPa": 174, "shear_modulus_in_HSE06_in_GPa": 83, "Young's_modulus_in_HSE06_in_GPa": 214}, "structure": {"cell": {"a": 6.098, "c": 11.364}, "sites": [["Ho", "2a", 0, 0, 0], ["Ho", "4b", "1/3", "2/3", 0.0451], ["Mn", "6c", 0.3337, 0, 0.2758], ["O", "2a", 0, 0, 0.2995], ["O", "4b", "1/3", "2/3", 0.2558], ["O", "6c", 0.3065, 0, 0.1125], ["O", "6c", 0.3596, 0, 0.4387]], "relaxed_in": "HSE06", "starting_structure": "a measured one from the Crystallography Open Database"}, "notes_on_the_results": {"notes": ["Elastic constants in GPa (atoms relaxed under strains of about 1%, x along a and y in the plane of a and b, averaged over magnetic domains): C₁₁ = 241, C₁₂ = 116, C₁₃ = 133, C₃₃ = 345, C₄₄ = 108.", "A polycrystal, by Hill's mean: bulk modulus 174 GPa, shear modulus 82.6 GPa, Young's modulus 214 GPa, Poisson's ratio 0.29."], "on_the_method": {"caveats": ["Its ground state is ferrimagnetic by opposed spins, unequal in size or number, on sites that are all alike in the starting structure."]}}, "run_times": {"this_calculation": ["HSE06 relaxation in a fixed cell for the elastic constants, 7 runs (30 atoms, 18 k-points, spin-polarised): from 6.5 min (3 steps) to 60 min (11 steps) on 16 vCPUs, summing to 3.7 h."]}}